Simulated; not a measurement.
{"formula": "ScAg2Sn", "space_group": "Pmmn", "property": "relaxed structure and formation energy", "method": {"name": "r²SCAN", "program": "dft", "known_error": "On alloys and other crystals with few anions or none in our tests, it missed measured formation enthalpies by 0.05 eV per atom and volumes by 1.5% on average. Its competing phases and elements may have used any of our builds. Put on one zero, their energies agreed within 0.13 meV per atom in nine of ten, but about one magnetic run in fifty ended in another state."}, "notes": ["A learned potential took the relaxation's first steps, and DFT finished it. No distortion of lower symmetry was looked for, except any that an order of spins or orbitals brings, so the crystal may be unstable against one.", "The values with spin–orbit coupling rest on a further run, with no atom moved. All the others leave it out.", "The hull is built from a list of measured and predicted phases of these elements, in the same method. Most of those were relaxed by a learned potential and then loosely by DFT, which in a few left the potential's cell as it was.", "In our tests the cohesive energies of 22 transition metals missed by 0.4 eV per atom on average, and a compound carries its elements' errors in proportion.", "The states at the Fermi level are averaged over about 0.1 eV.", "The formation energy is relative to hcp Sc (ferromagnetic in r²SCAN, unlike the real metal; the moments lower that metal by about 40 meV per Sc atom), fcc Ag and grey Sn.", "Our list of phases has no other structure of this formula, so none was compared.", "r²SCAN puts grey tin, the reference for Sn, about 0.1 eV per atom too far below white tin, the metal (against the real difference in Mehl et al., arXiv:2010.07168). So a metal's formation energy can be about 0.1 eV too high for each Sn atom, as our fit to measured intermetallics also finds, with a wide scatter. That changes its energy above the hull only where elemental Sn is a competing phase."], "values": {"formation_energy_eV_per_atom": -0.291, "energy_above_hull_meV_per_atom": 84, "cohesive_energy_eV_per_atom": 3.55, "band_gap_eV": 0.0, "states_at_fermi_level_per_eV_per_atom": 0.39, "unenhanced_sommerfeld_coefficient_mJ_per_K2_per_mol_of_atoms": 0.91, "density_g_per_cm3": 7.82, "volume_Å3_per_atom": 20.14, "magnetic_order": "none", "formation_energy_with_spin_orbit_eV_per_atom": -0.291, "band_gap_with_spin_orbit_eV": 0.0, "states_at_fermi_level_with_spin_orbit_per_eV_per_atom": 0.39, "dimensions_of_bonding": 3, "is_polar": false, "nearest_neighbours_Å": {"Ag–Ag": 2.85, "Ag–Sn": 2.91, "Sc–Sn": 3.02}, "neighbours": {"Sc": "4 Sn (2 at 3.02 and 2 at 3.03 Å) and 8 Ag (4 at 3.05, 2 at 3.09 and 2 at 3.48 Å) [distorted anticuboctahedron]", "Ag": "4 Ag (1 at 2.85, 2 at 2.94 and 1 at 3.09 Å), 4 Sn (2 at 2.91, 1 at 2.92 and 1 at 3.55 Å) and 4 Sc (2 at 3.05, 1 at 3.09 and 1 at 3.48 Å) [anticuboctahedron]", "Sn": "8 Ag (4 at 2.91, 2 at 2.92 and 2 at 3.55 Å) and 4 Sc (2 at 3.02 and 2 at 3.03 Å) [anticuboctahedron]"}, "lowest_mixture_of_other_formulas": [{"formula": "ScAgSn", "space_group": "P6_3mc", "share_of_atoms": 0.75, "formation_energy_eV_per_atom": -0.499, "structure_is_by_analogy": true}, {"formula": "Ag", "share_of_atoms": 0.25}], "energy_above_that_mixture_meV_per_atom": 84}, "structure": {"origin_choice": 2, "cell": {"a": 4.678, "b": 5.942, "c": 5.798}, "sites": [["Sc", "2a", 0.25, 0.25, 0.1151], ["Ag", "4e", 0.25, 0.5101, 0.653], ["Sn", "2b", 0.25, 0.75, 0.2136]], "relaxed_in": "r²SCAN", "before_relaxation": {"source": "a calculated one from the Alexandria database", "space_group": "Pmmn", "origin_choice": 2, "cell": {"a": 4.773, "b": 6.016, "c": 5.68}, "sites": [["Sc", "2a", 0.25, 0.25, 0.1291], ["Ag", "4e", 0.25, 0.507, 0.657], ["Sn", "2b", 0.25, 0.75, 0.2037]]}}, "notes_on_the_results": {"notes": ["The ScAgSn in the mixture lies 9 meV per atom below a measured form, which is in space group Ima2 (COD 4307155).", "No lower state came from starting with parallel or opposed spins."]}, "run_times": {"relaxation_and_ground_state": ["The learned potential PET-MAD, first guess at the structure, which DFT may not use (8 atoms): 16 s on 4 vCPUs (AMD EPYC).", "r²SCAN single point, 10 runs (8 atoms): from 6 s (192 k-points, light settings) to 23 s (200 k-points, spin-polarised, light settings) on 4 vCPUs (Intel Xeon), summing to 2.2 min.", "r²SCAN single point, 4 runs (16 atoms, spin-polarised, light settings): from 17 s (105 k-points) to 32 s (96 k-points) on 16 vCPUs (Intel Xeon), summing to 96 s.", "r²SCAN relaxation (8 atoms, 240 k-points, 5 steps): 9 s on 16 vCPUs (Intel Xeon).", "r²SCAN single point with band energies (8 atoms, 300 k-points, bands at 255 k-points): 9 s on 16 vCPUs (AMD EPYC).", "r²SCAN single point with density of states (8 atoms, 108 k-points, 864-point k-mesh for the density of states): 19 s on 4 vCPUs (Intel Xeon).", "r²SCAN+SOC single point with density of states (8 atoms, 108 k-points, 864-point k-mesh for the density of states): 20 s on 16 vCPUs (AMD EPYC).", "Together these used 47 vCPU-minutes."]}}